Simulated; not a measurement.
{"title": "Sn (adatom) + Sb (top layer) → Sn (top layer) + Sb (adatom), on Si(001)-2×1, with its top layer of Sb, with its path", "sort": "an adatom's exchange into the top layer", "process": "epitaxy on Si from the vapour, or its doping, pretreatment or contamination", "equation": "Sn (adatom) + Sb (top layer) → Sn (top layer) + Sb (adatom)", "surface": "Si(001)-2×1, with its top layer of Sb: rows of dimers, eight to a cell. It is clean. Before the step it holds one adatom, in the lowest place that was found outside the top layer. The displaced atom ends wherever the lowest path that was found leaves it, which needn't be its own lowest place.", "series": [{"series": "an adatom's exchange into the top layer, as the dopant changes (crystal: Si; face: (001)-2×1; cover: none; top layers: with its top layer of Sb)", "what_changes": "the dopant", "here": "Sn"}, {"series": "an adatom's exchange into the top layer, as the top layers change (dopant: Sn; crystal: Si; face: (001)-2×1; cover: none)", "what_changes": "the top layers", "here": "with its top layer of Sb"}], "method": {"slab": "The slab has 7 atomic layers, and was built at the bulk's r²SCAN+rVV10 lattice constants. Its lowest two layers are held, as is the underside's ending of H. The top's reconstruction and cover were chosen, and weren't tested against others. For this record DFT relaxed all but the 64 held atoms of the slab's 145 (SnSi₉₆Sb₁₆H₃₂), in a periodic cell of 15.37 by 15.37 Å at 90° (2.36 nm²) that is 25 Å high.", "dft": "Plane-wave PAW DFT in our DFT code, with a cutoff of 510 eV (around which the plane waves fade out), the single k-point (0.25, 0.25), Gaussian smearing of 0.02 eV and a dipole correction. Structures were converged on r²SCAN+rVV10's own forces, to 0.03 eV/Å unless a doubt says otherwise, by our optimiser, in which a learned potential only chooses the next point. Each energy is then a single point with a search for lower electronic states, magnetic ones included. The values in HSE06-D3(BJ), rev-vdW-DF2 and RPBE are such single points on r²SCAN+rVV10's structures, and not those methods' own minima or saddles. RPBE has no dispersion term, so can put a state that dispersion binds, as it does a large adsorbed molecule, far too high.", "search": "Paths were searched with the potential PET-MAD (PET-MAD-S 1.6, learned from r²SCAN without spin), with D3(BJ) added. It relaxed 32 chains of images to 8 given ends, and found 32 paths, repeats included. 7 of the lowest paths were then tried in DFT. The record gives one that runs downhill from the gas if there is one, and otherwise the lowest, preferring those without side reactions. Each saddle has a negative curvature in DFT, and was followed down on both sides. A lower path, or another reaction altogether, may exist.", "zero_point_terms": "They are harmonic, from the vibrations of 7 atoms at and around the reacting bonds, with all the others held. Each is for r²SCAN+rVV10's own states, and needn't suit a method whose value is between others. ", "warnings": "The optimiser's points go through the program's interface for dynamics, which can warn of a trajectory's energy whenever the search jumps to an unrelated structure. A real change of electronic state at a given structure shows against its single point, and is then listed as a doubt."}, "known_errors": ["This sort of step hasn't been checked against measurements. Where 17 of our saddles' energies from the gas were set against experiments, mostly for small molecules on silicon and metals, r²SCAN+rVV10 was off by 0.38 eV on average (70% of their mean size), and too low in 16. On the same structures the error was 0.30 eV (55%) in rev-vdW-DF2, 0.28 eV (51%) in RPBE.", "In 94 random steps of this kind, a second search with two to four times the tries found a path more than 0.1 eV lower, or one with no barrier, in 6, where barriers averaged 1.0 eV. Six slower ones hadn't ended, and neither search can find a mechanism that wasn't among its routes.", "On our structures, mostly of non-metals, VASP's single points repeated 133 of r²SCAN+rVV10's barriers to 0.008 eV on average (1% of their mean size), and 159 reaction energies to 0.012 eV (1%). A finer k-mesh moved such values by under 0.01 eV on average (under 1%), and by 0.17 eV at most.", "Energies are electronic ones, extrapolated to no smearing, with no zero-point, thermal or entropy terms and no spin–orbit coupling. They hold for this slab and coverage, and the slab's size wasn't varied for this case."], "doubts": ["Some of these results are doubtful; see the notes after them."], "reacting_bonds": {"site_and_mechanism": "the Sn adatom takes a top Sb atom's place, and pushes it out onto the surface"}, "outcome": "Three saddles were found on the path.", "values": [{"quantity": "barrier", "definition": "The energy of saddle 1 less that of the surface before the step. It's the path's largest rise from a minimum to a later saddle. In rev-vdW-DF2, another of the path's saddles or minima gives a larger value, which is the one given.", "eV": {"r²SCAN+rVV10": 1.08, "HSE06-D3(BJ)": 1.2, "rev-vdW-DF2": 0.99, "RPBE": 0.99}, "agreement": "The slab's 3 methods with dispersion span 0.21 eV, or 19% of r²SCAN+rVV10's value.", "zero_point_term_to_add_eV": {"r²SCAN+rVV10": -0.01}}, {"quantity": "reverse barrier", "definition": "The energy of saddle 1 less that of the path's end. It's the largest such rise on the way back from the path's end. In rev-vdW-DF2, another of the path's saddles or minima gives a larger value, which is the one given.", "eV": {"r²SCAN+rVV10": 0.49, "HSE06-D3(BJ)": 0.43, "rev-vdW-DF2": 0.19, "RPBE": 0.32}, "agreement": "The slab's 3 methods with dispersion span 0.30 eV, or 61% of r²SCAN+rVV10's value.", "zero_point_term_to_add_eV": {"r²SCAN+rVV10": -0.02}}, {"quantity": "reaction energy", "definition": "The energy of the path's end less that of the surface before the step. It's negative where the step releases energy. The product is the minimum in which this path ends, and may not be the lowest.", "eV": {"r²SCAN+rVV10": 0.59, "HSE06-D3(BJ)": 0.78, "rev-vdW-DF2": 0.8, "RPBE": 0.67}, "agreement": "The slab's 3 methods with dispersion agree on the sign, and span 0.21 eV, or 36% of r²SCAN+rVV10's value. RPBE, without dispersion, has the same sign as r²SCAN+rVV10.", "zero_point_term_to_add_eV": {"r²SCAN+rVV10": 0.01}}], "rate_constants": {"about": "log₁₀ of rates in s⁻¹ over one saddle at one site, by harmonic transition-state theory. Each takes its method's energies, and r²SCAN+rVV10's quantum vibrations of the atoms that the zero-point terms cover, with those under 50 cm⁻¹ raised to that. The spread is that of the methods with dispersion. It isn't the whole error, since tunnelling, other paths, anharmonic motion and the other atoms' entropy are left out. None is given where a barrier is too low for the theory, or from a molecule that the method binds by under 3kT. They haven't been checked against measurements, and aren't rates of growth or etching.", "tables": [{"of": "From the surface before the step over saddle 1. ", "rates": [{"celsius": 400, "log10_per_second": {"r²SCAN+rVV10": 4.4, "HSE06-D3(BJ)": 3.5, "rev-vdW-DF2": 5.1, "RPBE": 5.0}, "spread_in_decades": 1.6}, {"celsius": 600, "log10_per_second": {"r²SCAN+rVV10": 6.2, "HSE06-D3(BJ)": 5.5, "rev-vdW-DF2": 6.8, "RPBE": 6.7}, "spread_in_decades": 1.3}, {"celsius": 800, "log10_per_second": {"r²SCAN+rVV10": 7.4, "HSE06-D3(BJ)": 6.8, "rev-vdW-DF2": 7.9, "RPBE": 7.8}, "spread_in_decades": 1.1}, {"celsius": 1000, "log10_per_second": {"r²SCAN+rVV10": 8.2, "HSE06-D3(BJ)": 7.7, "rev-vdW-DF2": 8.6, "RPBE": 8.5}, "spread_in_decades": 0.9}]}, {"of": "Backwards from the path's end over saddle 1. ", "rates": [{"celsius": 400, "log10_per_second": {"r²SCAN+rVV10": 9.0, "HSE06-D3(BJ)": 9.4, "rev-vdW-DF2": 11.3, "RPBE": 10.2}, "spread_in_decades": 2.3}, {"celsius": 600, "log10_per_second": {"r²SCAN+rVV10": 9.8, "HSE06-D3(BJ)": 10.2, "rev-vdW-DF2": 11.6, "RPBE": 10.8}, "spread_in_decades": 1.8}, {"celsius": 800, "log10_per_second": {"r²SCAN+rVV10": 10.3, "HSE06-D3(BJ)": 10.6, "rev-vdW-DF2": 11.8, "RPBE": 11.1}, "spread_in_decades": 1.5}, {"celsius": 1000, "log10_per_second": {"r²SCAN+rVV10": 10.7, "HSE06-D3(BJ)": 10.9, "rev-vdW-DF2": 11.9, "RPBE": 11.4}, "spread_in_decades": 1.2}]}]}, "states": {"about": "All of these are r²SCAN+rVV10's, unless a key names another method. An atom's number is its place in the cell, and a bonded neighbour is any atom within about 1.3 times the sum of the covalent radii, which at a saddle can be a mere contact. Energies count from the surface before the step, with any arriving gas far away. An imaginary wavenumber is from DFT's curvature along a direction that the optimiser's model gave, so its size is a lower limit. Bader's charges are left out where their basins were doubtful, and on a slab with covalent bonds between like atoms, where their signs can mislead. Löwdin's are on another scale, and are too positive by the electrons that their orbitals miss, as their mean shows. Atoms' moments are Hirshfeld's. A slab's gap and edges are those of the whole thin slab at its k-points, surface states and underside included, so they aren't the material's own. Those points omit Γ, so they can overstate even the slab's gap, and serve only to compare states. The dipole is the whole cell's, and is positive where its positive end is on top.", "in_order": [{"state": "the surface before the step", "is": "a minimum", "energy_eV": 0.0, "bonded_neighbours_Å": {"Sn145": "Sb16 2.88, Sb15 2.89, Sb12 3.44, Sb11 3.46", "Sb15": "Si31 2.56, Si27 2.57, Sn145 2.89"}, "loewdin_charges_e": {"Sn145": 0.19, "Sb15": 0.01, "mean of all atoms": 0.04}, "gap_eV": {"r²SCAN+rVV10": 1.03, "HSE06-D3(BJ)": 1.37}, "band_edges_from_the_vacuum_eV": {"r²SCAN+rVV10": {"highest_filled": -5.14, "lowest_empty": -4.11}, "HSE06-D3(BJ)": {"highest_filled": -5.28, "lowest_empty": -3.92}}, "dipole_e_Å": -0.03}, {"state": "the path's start", "is": "a minimum", "energy_eV": 0.0}, {"state": "saddle 1", "is": "a saddle", "energy_eV": 1.08, "imaginary_wavenumber_per_cm": 50, "bonded_neighbours_Å": {"Sn145": "Si27 2.81, Sb15 2.83, Sb16 2.94, Sb11 3.31", "Sb15": "Si31 2.50, Sn145 2.83, Sb3 3.01"}, "loewdin_charges_e": {"Sn145": 0.03, "Sb15": 0.12, "mean of all atoms": 0.04}, "gap_eV": {"r²SCAN+rVV10": 0.92, "HSE06-D3(BJ)": 1.23}, "dipole_e_Å": -0.11, "other_bonds_since_the_reactants": "Sb3–Sb15 and Si27–Sn145 formed, and Sb15–Si27 parted"}, {"state": "intermediate 1", "is": "a minimum", "energy_eV": 0.62, "other_bonds_since_the_reactants": "Sb3–Sb15, Si27–Si31 and Si31–Sn145 formed, and Sb3–Si31 and Sb15–Si27 parted"}, {"state": "saddle 2", "is": "a saddle", "energy_eV": 0.99, "imaginary_wavenumber_per_cm": 39, "bonded_neighbours_Å": {"Sn145": "Si27 2.59, Si31 2.83, Sb15 2.77, Sb16 2.89", "Sb15": "Si31 2.66, Sn145 2.77, Sb3 2.87"}, "loewdin_charges_e": {"Sn145": 0.05, "Sb15": 0.09, "mean of all atoms": 0.04}, "gap_eV": {"r²SCAN+rVV10": 0.87, "HSE06-D3(BJ)": 1.17}, "dipole_e_Å": -0.1, "other_bonds_since_the_reactants": "Sb3–Sb15, Si27–Sn145 and Si31–Sn145 formed, and Sb12–Sn145 and Sb15–Si27 parted"}, {"state": "intermediate 2", "is": "a minimum", "energy_eV": 0.67, "other_bonds_since_the_reactants": "Sb3–Sb15, Si27–Sn145 and Si31–Sn145 formed, and Sb12–Sn145, Sb15–Si27 and Sb15–Si31 parted"}, {"state": "saddle 3", "is": "a saddle", "energy_eV": 0.77, "imaginary_wavenumber_per_cm": 42, "bonded_neighbours_Å": {"Sn145": "Si31 2.55, Si27 2.56, Sb15 2.83, Sb16 2.97", "Sb15": "Sn145 2.83, Sb3 3.20, Sb14 3.31"}, "loewdin_charges_e": {"Sn145": 0.12, "Sb15": -0.01, "mean of all atoms": 0.04}, "moments_muB": {"cell": 0.0, "Sb13": 0.14, "Sb15": -0.11}, "gap_eV": {"r²SCAN+rVV10": 0.55, "HSE06-D3(BJ)": 0.77}, "dipole_e_Å": -0.17, "other_bonds_since_the_reactants": "Sb3–Sb15, Si27–Sn145 and Si31–Sn145 formed, and Sb12–Sn145, Sb15–Si27 and Sb15–Si31 parted"}, {"state": "the path's end", "is": "a minimum", "energy_eV": 0.59, "bonded_neighbours_Å": {"Sn145": "Si27 2.54, Si31 2.55, Sb15 2.82, Sb16 2.97", "Sb15": "Sn145 2.82, Sb14 3.07"}, "loewdin_charges_e": {"Sn145": 0.12, "Sb15": 0.03, "mean of all atoms": 0.04}, "moments_muB": {"cell": 2.0, "Sb15": 1.16, "Sb13": 0.33}, "gap_eV": {"r²SCAN+rVV10": 0.69, "HSE06-D3(BJ)": 0.92}, "dipole_e_Å": -0.12, "other_bonds_since_the_reactants": "Sb14–Sb15, Si27–Sn145 and Si31–Sn145 formed, and Sb12–Sn145, Sb15–Si27 and Sb15–Si31 parted"}]}, "structures": {"about": "Positions in Å of the reacting groups and the atoms that hold them, with the vacuum along +z. The slab is periodic in its plane, so two bonded atoms may be printed a cell apart. The minima and saddles are r²SCAN+rVV10's.", "the path's start": "Sb3 8.14 15.37 15.43; Sb11 8.14 7.69 15.44; Sb12 11.09 7.69 15.44; Sb14 3.42 11.53 15.42; Sb15 7.25 11.56 15.41; Sb16 11.95 11.55 15.42; Si27 7.70 9.63 13.76; Si31 7.74 13.45 13.75; Sn145 9.59 10.52 16.74", "saddle 1": "Sb3 8.22 15.42 15.42; Sb11 8.16 7.61 15.44; Sb12 11.11 7.66 15.44; Sb14 3.41 11.55 15.41; Sb15 6.99 12.71 15.88; Sb16 11.63 11.49 15.45; Si27 7.84 9.72 13.94; Si31 7.68 13.55 13.63; Sn145 8.94 10.71 16.33", "saddle 2": "Sb3 8.41 15.63 15.57; Sb11 8.09 7.69 15.39; Sb12 11.05 7.69 15.43; Sb14 3.41 11.54 15.43; Sb15 6.88 13.35 16.42; Sb16 11.38 11.52 15.47; Si27 7.77 9.62 13.70; Si31 7.70 13.40 13.89; Sn145 8.50 11.27 15.57", "saddle 3": "Sb3 8.10 15.26 15.36; Sb11 8.13 7.64 15.46; Sb12 11.08 7.68 15.44; Sb14 3.53 11.59 15.42; Sb15 6.23 13.04 16.68; Sb16 11.13 11.55 15.49; Si27 7.75 9.53 13.76; Si31 7.81 13.46 13.57; Sn145 8.18 11.57 15.24", "the path's end": "Sb3 8.12 15.39 15.43; Sb11 8.12 7.67 15.43; Sb12 11.07 7.68 15.43; Sb14 3.52 11.53 15.42; Sb15 6.09 11.53 17.11; Sb16 11.12 11.53 15.49; Si27 7.77 9.52 13.69; Si31 7.77 13.54 13.69; Sn145 8.17 11.53 15.20"}, "notes_on_the_results": {"doubts": ["A lower electronic state turned up at the path's end, and was relaxed there. The path itself was followed in a higher one.", "The total spin changes between saddle 3 and the path's end. The crossing between the spin states wasn't calculated, and may lie higher or slow the step."]}, "run_times": ["relaxations with the learned potential PET-MAD and D3(BJ), 5 runs (145 atoms): 75 to 388 s each on 8 vCPUs (AMD EPYC).", "r²SCAN+rVV10 relaxation in our DFT code, with the learned potential PET-MAD choosing the steps, 10 runs (145 atoms): 60 to 457 s each on 16 vCPUs (AMD EPYC).", "r²SCAN+rVV10 single point in our DFT code, with a search for lower electronic states, 26 runs (145 atoms): 166 to 1,153 s each on 16 vCPUs (AMD EPYC, Intel Xeon).", "search for the step's paths with the learned potential PET-MAD and D3(BJ) (145 atoms): 2,685 s on 16 vCPUs (AMD EPYC).", "r²SCAN+rVV10 search for saddles and their ends in our DFT code, with the learned potential PET-MAD choosing the steps, 2 runs (145 atoms): 5,436 to 14,380 s each on 16 vCPUs (AMD EPYC).", "rev-vdW-DF2 single point in our DFT code, with a search for lower electronic states (145 atoms): 97 s on 16 vCPUs (AMD EPYC).", "RPBE single point in our DFT code, with a search for lower electronic states (145 atoms): 56 s on 16 vCPUs (AMD EPYC).", "HSE06-D3(BJ) single point in our DFT code, with a search for lower electronic states (145 atoms): 20 s on one H200.", "rev-vdW-DF2 single points on 4 structures in our DFT code, with a search for lower electronic states (145 atoms): 538 s on 16 vCPUs (AMD EPYC).", "RPBE single points on 4 structures in our DFT code, with a search for lower electronic states (145 atoms): 587 s on 16 vCPUs (AMD EPYC).", "HSE06-D3(BJ) single points on 4 structures in our DFT code, with a search for lower electronic states (145 atoms): 107 s on one H200.", "r²SCAN+rVV10 force constants by finite differences in our DFT code, 5 runs (145 atoms): 485 to 2,841 s each on 16 vCPUs (AMD EPYC, Intel Xeon)."]}